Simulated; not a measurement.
{"formula": "C3H16As2N2O8", "space_group": "C2/c", "property": "orbital make-up of the electronic states", "method": {"name": "r²SCAN+rVV10, with Löwdin's projections of the states", "program": "our DFT code", "known_error": "In our tests on 61 crystals, our DFT code and VASP agreed within 0.05 eV on a centre and 1 point on a share nine times in ten, but another choice of orbitals often changes a share by 10 to 60% of itself, and typically moves a centre by 0.1 eV, or by 0.3 for an early metal's d and 0.7 for a metal's p."}, "notes": ["Our DFT code projects the states on free atoms' orbitals, made orthogonal by Löwdin's method, and our own script averages over energy, so counts and shares are approximate.", "A shell's centre is the mean energy of the middle 80% of its filled states, over all its element's atoms, and its marks are the means around their 10% and 90% points. Its count includes its share of the bonds, so a formally empty shell has one too.", "What a shell has below the lowest energy that is counted, as in the 2s bands of N, O and F, is left out, so its count can be short.", "Energies are from the valence-band top, and states are counted down to −12 eV, or −17 for As 4s. A shell may have gaps between its marks, so its centre is a mean and needn't be a level. Weight in a distant band can pull a mark far out, and the centre too.", "The shares of the highest filled and the lowest empty state are means over any states that are degenerate with them. Those within 0.3 eV can differ, since a flatter band nearby can outweigh that state.", "The rest of the states lies in shells that aren't named, such as most elements' outer s, or in no orbital, as between the atoms.", "The remaining notes are on the crystal's structure and ground state.", "In a crystal of molecules, the gap in r²SCAN+rVV10 was typically 35 to 45% narrower than by G₀W₀ in our tests."], "values": {"filled_shells": {"C 2p": {"electrons_per_atom": 3.0, "centre_eV": -4.01, "lower_mark_eV": -7.9, "upper_mark_eV": -1.8}, "H 1s": {"electrons_per_atom": 0.5, "centre_eV": -5.33, "lower_mark_eV": -9.3, "upper_mark_eV": -2.0}, "As 4s": {"electrons_per_atom": 0.6, "centre_eV": -8.41, "lower_mark_eV": -9.2, "upper_mark_eV": -5.3}, "As 4p": {"electrons_per_atom": 1.2, "centre_eV": -4.31, "lower_mark_eV": -6.8, "upper_mark_eV": -2.0}, "O 2p": {"electrons_per_atom": 5.0, "centre_eV": -2.06, "lower_mark_eV": -6.4, "upper_mark_eV": -0.2}, "N 2p": {"electrons_per_atom": 4.0, "centre_eV": -6.11, "lower_mark_eV": -8.5, "upper_mark_eV": -2.6}}, "shares_within_0.3_eV_of_the_valence_band_top_percent": {"O 2p": 94, "N 2p": 3, "C 2p": 1, "H 1s": 1, "the rest": 1}, "shares_within_0.3_eV_of_the_conduction_band_bottom_percent": {"As 4s": 25, "H 1s": 25, "O 2p": 20, "C 2p": 4, "N 2p": 1, "the rest": 25}, "shares_of_the_highest_filled_state_percent": {"O 2p": 96, "N 2p": 1, "C 2p": 1, "H 1s": 1, "As 4p": 1, "the rest": 1}, "shares_of_the_lowest_empty_state_percent": {"H 1s": 26, "As 4s": 24, "O 2p": 18, "C 2p": 5, "the rest": 27}}, "structure": {"cell": {"a": 18.906, "b": 4.582, "c": 14.914, "beta": 127.45}, "sites": [["C", "4e", 0, 0.1321, 0.25], ["C", "8f", 0.0817, 0.3196, 0.2963], ["H", "8f", -0.0079, 0.2356, 0.9405], ["H", "8f", 0.0118, -0.0088, 0.3171], ["H", "8f", 0.0729, 0.4553, 0.2301], ["H", "8f", 0.0952, 0.4602, 0.3642], ["H", "8f", 0.154, 0.0093, 0.2808], ["H", "8f", 0.1755, 0.0128, 0.4104], ["H", "8f", 0.1584, 0.3854, 0.6575], ["H", "8f", 0.217, 0.2736, 0.3758], ["As", "8f", 0.1405, 0.1577, 0.082], ["O", "8f", 0.0492, 0.3339, 0.9661], ["O", "8f", 0.105, 0.0947, 0.628], ["O", "8f", 0.1946, 0.4281, 0.1829], ["O", "8f", 0.2053, 0.0408, 0.0501], ["N", "8f", 0.162, 0.1364, 0.3434]], "relaxed_in": "r²SCAN+rVV10", "starting_structure": "a measured one from the Crystallography Open Database"}, "ground_state": {"method": "r²SCAN+rVV10", "program": "our DFT code", "energy_above_hull_meV_per_atom": 102, "magnetic_order": "none"}, "run_times": {"this_property": ["Our DFT code, r²SCAN+rVV10 single point with density of states (62 atoms, 6×6×6 k-mesh, 13×13×13 k-mesh for the density of states): 6.2 min on 16 vCPUs (AMD EPYC)."]}}